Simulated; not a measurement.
{"formula": "Y3Pd7P4", "space_group": "C2/m", "property": "relaxed structure and formation energy", "method": {"name": "r²SCAN", "program": "dft", "known_error": "On compounds other than oxides and halides in our tests, it missed measured formation enthalpies by 0.06 eV per atom and volumes by 1.6% on average. Its competing phases and elements may have used any of our builds. Put on one zero, their energies agreed within 0.13 meV per atom in nine of ten, but about one magnetic run in fifty ended in another state."}, "notes": ["A learned potential took the relaxation's first steps, and DFT finished it. No distortion of lower symmetry was looked for, except any that an order of spins or orbitals brings, so the crystal may be unstable against one.", "The hull is built from a list of measured and predicted phases of these elements, in the same method. Most of those were relaxed by a learned potential and then loosely by DFT, which in a few left the potential's cell as it was.", "In our tests the cohesive energies of 22 transition metals missed by 0.4 eV per atom on average, and a compound carries its elements' errors in proportion.", "The states at the Fermi level are averaged over about 0.1 eV.", "A label such as Y1 counts that element's sites, in the structure's order.", "The formation energy is relative to hcp Y (ferromagnetic in r²SCAN, unlike the real metal; the moments lower that metal by about 40 meV per Y atom), fcc Pd (ferromagnetic in r²SCAN, unlike the real metal; the moments lower that metal by about 10 meV per Pd atom) and black P (measured enthalpies usually start from red P or else from white P, which lies higher).", "Our list of phases has no other structure of this formula, so none was compared."], "structure": {"cell": {"a": 15.323, "b": 3.99, "c": 9.372, "beta": 125.64}, "sites": [["Y", "2a", 0, 0, 0], ["Y", "4i", 0.3196, 0, 0.3233], ["Pd", "2c", 0, 0, 0.5], ["Pd", "4i", 0.1671, 0, 0.4187], ["Pd", "4i", 0.3045, 0, 0.9697], ["Pd", "4i", 0.4906, 0, 0.7164], ["P", "4i", 0.1058, 0, 0.8191], ["P", "4i", 0.3409, 0, 0.7464]], "relaxed_in": "r²SCAN", "before_relaxation": {"source": "a calculated one from the Alexandria database", "space_group": "C2/m", "cell": {"a": 15.403, "b": 4.006, "c": 9.413, "beta": 125.5}, "sites": [["Y", "2a", 0, 0, 0], ["Y", "4i", 0.3198, 0, 0.3225], ["Pd", "2c", 0, 0, 0.5], ["Pd", "4i", 0.1674, 0, 0.4197], ["Pd", "4i", 0.3054, 0, 0.9699], ["Pd", "4i", 0.4904, 0, 0.717], ["P", "4i", 0.1062, 0, 0.82], ["P", "4i", 0.3401, 0, 0.7452]]}}, "values": {"formation_energy_eV_per_atom": -1.067, "energy_above_hull_meV_per_atom": 13, "cohesive_energy_eV_per_atom": 4.97, "band_gap_eV": 0.0, "states_at_fermi_level_per_eV_per_atom": 0.56, "unenhanced_sommerfeld_coefficient_mJ_per_K2_per_mol_of_atoms": 1.32, "density_g_per_cm3": 8.1, "volume_Å3_per_atom": 16.63, "magnetic_order": "none", "dimensions_of_bonding": 3, "is_polar": false, "nearest_neighbours_Å": {"Pd–P": 2.43, "Y–P": 2.93}, "neighbours": {"Y1": "6 P (2 at 2.95 and 4 at 2.97 Å) and 10 Pd (2 at 3.20, 4 at 3.26 and 4 at 3.47 Å) [YP₆ octahedron, angles 84 to 96°]", "Y2": "4 P (2 at 2.93 and 2 at 2.97 Å) and 10 Pd at 2.95 to 3.18 Å [2 more P at 3.78 to 3.88 Å]", "Pd1": "2 P at 2.43 Å (180° apart), 6 Pd (4 at 2.91 and 2 at 3.07 Å) and 4 Y at 3.00 Å", "Pd2": "3 P (2 at 2.48 and 1 at 2.64 Å), 5 Pd (2 at 2.80, 2 at 2.87 and 1 at 3.07 Å) and 4 Y (1 at 2.95, 2 at 3.05 and 1 at 3.20 Å)", "Pd3": "4 P (1 at 2.46, 1 at 2.50 and 2 at 2.57 Å), 3 Pd (1 at 2.78 and 2 at 2.86 Å) and 5 Y (2 at 3.01, 1 at 3.18 and 2 at 3.47 Å) [PdP₄ tetrahedron, angles 102 to 112°]", "Pd4": "3 P (2 at 2.46 and 1 at 2.47 Å), 5 Pd (1 at 2.78, 2 at 2.80 and 2 at 2.91 Å) and 4 Y (1 at 3.03, 1 at 3.14 and 2 at 3.26 Å)", "P1": "6 Pd at 2.43 to 2.57 Å and 3 Y (1 at 2.95 and 2 at 2.97 Å)", "P2": "5 Pd at 2.46 to 2.64 Å and 4 Y (2 at 2.93 and 2 at 2.97 Å)"}, "shortest_distances_of_other_pairs_Å": {"Y–Y": 3.98}, "lowest_mixture_of_other_formulas": [{"formula": "YPdP", "space_group": "P6_3/mmc", "share_of_atoms": 0.429, "formation_energy_eV_per_atom": -1.387, "structure_is_by_analogy": true}, {"formula": "YPd4P2", "space_group": "Pnma", "share_of_atoms": 0.312, "formation_energy_eV_per_atom": -0.917, "structure_is_by_analogy": true}, {"formula": "Y3Pd20P6", "space_group": "Fm-3m", "share_of_atoms": 0.259, "formation_energy_eV_per_atom": -0.766, "structure_is_by_analogy": true}], "energy_above_that_mixture_meV_per_atom": 13}, "notes_on_the_results": {"notes": ["Through its 6 P, Y1 shares edges with 4 Y and 10 Pd, and corners with 8 Y (Y–P–Y 138 to 146°) and 12 Pd. Through its 4 P, Y2 shares edges with 3 Y and 5 Pd, and corners with 4 Y (Y–P–Y 138 to 146°) and 12 Pd. Through its 2 to 4 P, each Pd shares edges with 0 to 5 Y and 0 to 3 Pd, and corners with 3 to 8 Y and 8 to 13 Pd (Pd–P–Pd 69 to 151°).", "The relaxed crystal is itself among the listed phases, one built by analogy with a form of Tb₃Pd₇P₄.", "No lower state came from starting with parallel or opposed spins."]}, "run_times": {"relaxation_and_ground_state": ["The learned potential PET-MAD, first guess at the structure, which DFT may not use (14 atoms): 15 s on 4 vCPUs (AMD EPYC).", "r²SCAN single point, 2 runs (14 atoms): 16 s (135 k-points, light settings) and 17 s (40 k-points, spin-polarised) on 4 vCPUs (AMD EPYC).", "r²SCAN single point, 10 runs (14 atoms): from 10 s to 15 s (both of those: 135 k-points, spin-polarised, light settings) on 16 vCPUs (AMD EPYC), summing to 2.0 min.", "r²SCAN relaxation (14 atoms, 160 k-points, 6 steps): 16 s on 16 vCPUs (AMD EPYC).", "r²SCAN single point with band energies (14 atoms, 225 k-points, bands at 309 k-points): 22 s on 16 vCPUs (AMD EPYC).", "Together these used 46 vCPU-minutes."]}}